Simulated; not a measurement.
{"formula": "RbTlCO3", "space_group": "C2/m", "property": "relaxed structure and formation energy", "method": {"name": "r²SCAN", "program": "our DFT code", "known_error": "On oxides and halides in our tests, it missed measured formation enthalpies by 0.07 eV per atom and volumes by 1% on average. Its competing phases and elements may have used any of our builds. Put on one zero, their energies agreed within 0.13 meV per atom in nine of ten, but about one magnetic run in fifty ended in another state."}, "notes": ["The values with spin–orbit coupling rest on a further run, with no atom moved. All the others leave it out. In our tests on six compounds, our DFT code and VASP differed by 0.01 eV per atom on average in the coupling's effect on the formation energy.", "The hull is built from a list of measured and predicted phases of these elements, in the same method. Most of those were relaxed by a learned potential and then loosely by DFT, which in a few left the potential's cell as it was.", "Without spin–orbit coupling, which lowers free atoms of Tl, Pb, Bi and Po, the cohesive energy is too high.", "A label such as O1 counts that element's sites, in the structure's order.", "The formation energy is relative to bcc Rb, hcp Tl, graphite and O₂ molecules.", "Our list of phases has no other structure of this formula, so none was compared.", "The gap in r²SCAN is typically 20 to 30% too narrow, by our tests."], "structure": {"cell": {"a": 13.593, "b": 5.271, "c": 8.545, "beta": 129.35}, "sites": [["Rb", "4i", 0.09, 0, 0.4027], ["Tl", "4i", 0.3392, 0, 0.9438], ["C", "4i", 0.3354, 0, 0.2926], ["O", "4i", 0.2959, 0, 0.3929], ["O", "8j", 0.1446, 0.2885, 0.7626]], "relaxed_in": "r²SCAN", "before_relaxation": {"source": "a calculated one, made by putting other elements into a structure from the Materials Project or the Crystallography Open Database and relaxing it with the learned potential PET-OMat", "space_group": "C2/m", "cell": {"a": 13.69, "b": 5.372, "c": 8.799, "beta": 128.11}, "sites": [["Rb", "4i", 0.0947, 0, 0.4171], ["Tl", "4i", 0.3422, 0, 0.9515], ["C", "4i", 0.334, 0, 0.2899], ["O", "4i", 0.294, 0, 0.3888], ["O", "8j", 0.1456, 0.2901, 0.7641]]}}, "values": {"formation_energy_eV_per_atom": -1.552, "energy_above_hull_meV_per_atom": 4, "cohesive_energy_eV_per_atom": 4.71, "band_gap_eV": 3.2, "gap_is_direct": false, "least_direct_gap_eV": 3.23, "density_g_per_cm3": 4.91, "volume_Å3_per_atom": 19.73, "magnetic_order": "none", "formation_energy_with_spin_orbit_eV_per_atom": -1.527, "band_gap_with_spin_orbit_eV": 3.11, "least_direct_gap_with_spin_orbit_eV": 3.15, "dimensions_of_bonding": 3, "is_polar": false, "nearest_neighbours_Å": {"C–O": 1.27, "Tl–O": 2.55, "Rb–O": 2.85}, "neighbours": {"Rb": "7 O at 2.85 to 3.07 Å", "Tl": "4 O (2 at 2.55 and 2 at 2.62 Å) [TlO₄, all to one side, with angles of 50, 73, 76 and 105°]", "C": "3 O (1 at 1.27 and 2 at 1.30 Å)", "O1": "1 C at 1.27 Å and 3 Rb (1 at 2.85 and 2 at 2.99 Å)", "O2": "1 C at 1.30 Å, 2 Tl at 2.55 and 2.62 Å and 2 Rb at 2.96 and 3.07 Å"}, "shortest_distances_of_other_pairs_Å": {"Rb–C": 3.38, "Rb–Tl": 3.6, "Rb–Rb": 3.73, "Tl–Tl": 3.83}, "lowest_mixture_of_other_formulas": [{"formula": "Rb2CO3", "space_group": "P2_1/c", "share_of_atoms": 0.5, "formation_energy_eV_per_atom": -1.885, "structure_is_from": "the Materials Project"}, {"formula": "Tl2CO3", "space_group": "C2/m", "share_of_atoms": 0.5, "formation_energy_eV_per_atom": -1.226, "structure_is_from": "the Materials Project"}], "energy_above_that_mixture_meV_per_atom": 4}, "notes_on_the_results": {"notes": ["DFT reaches this structure both by itself and after a learned potential has taken the relaxation's first steps. No distortion of lower symmetry was looked for, except any that an order of spins or orbitals brings, so the crystal may be unstable against one.", "Through its 4 O, Tl shares edges with 2 Tl and 1 C, and corners with 2 C. Through its 3 O, C shares an edge with 1 Tl, and corners with 2 Tl. That count leaves out Rb.", "No moments survive from a start with parallel spins.", "The band gap is indirect, from a point near k = (0.05, 0.36, −0.4) to a point near k = (0, 0.5, 0). The least direct gap lies at a point near k = (0, 0.47, 0.01). Here k is in the reciprocal axes of the conventional cell."]}, "run_times": {"relaxation_and_ground_state": ["The learned potential PET-MAD, first guess at the structure, which DFT may not use (12 atoms): 10 s on 4 vCPUs (Intel Xeon).", "Our DFT code, r²SCAN single point, 3 runs (12 atoms): from 8 s (30 k-points) to 19 s (45 k-points, spin-polarised) on 4 vCPUs (Intel Xeon), summing to 45 s.", "Our DFT code, r²SCAN relaxation, 4 runs (12 atoms): from 17 s (45 k-points, 3 steps) to 30 s (45 k-points, 9 steps) on 4 vCPUs (Intel Xeon), summing to 83 s.", "Our DFT code, r²SCAN relaxation (12 atoms, 180 k-points, 2 steps): 12 s on 16 vCPUs (Intel Xeon).", "Our DFT code, r²SCAN single point with band energies (12 atoms, 45 k-points, bands at 91 k-points): 9 s on 16 vCPUs (Intel Xeon).", "Our DFT code, r²SCAN single point with band energies, 3 runs (12 atoms, 45 k-points): from 11 s (bands at 15 k-points) to 25 s (bands at 30 k-points) on 4 vCPUs (Intel Xeon), summing to 55 s.", "Our DFT code, r²SCAN+SOC single point with band energies (12 atoms, 30 k-points, bands at 14 k-points): 9 s on 16 vCPUs (Intel Xeon).", "Together these used 21 vCPU-minutes."]}}